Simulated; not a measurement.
{"formula": "CrMnRhZn", "space_group": "F-43m", "property": "magnetic ground state among collinear orders", "method": {"name": "r²SCAN", "program": "dft", "known_error": "On metals of V to Ni other than oxides and halides in our tests, it told rightly whether a magnet has a net moment or is an antiferromagnet in 82 of 96, made strong magnets' net moments 14% too large on average, and gave moments to 13 of 22 that have no magnetic order. Its competing phases and elements may have used any of our builds. Put on one zero, their energies agreed within 0.13 meV per atom in nine of ten, but about one magnetic run in fifty ended in another state."}, "notes": ["The moments are spins alone, and a site's is that within a sphere whose radius is about 0.4 of its atom's shortest bond.", "The polarisation is averaged over about 0.1 eV.", "Moments that are too large can reverse the polarisation's sign, as they do in iron.", "r²SCAN puts the magnetic metals Cr, Fe and Co too low in energy beside many of their compounds, so one that has been made can seem unstable, most of all where that element is among its competing phases.", "In our tests r²SCAN made most magnetic metals' net moments too large, a few by over half. A weak moment can be several times too large, and even a large one may not be real."], "caution": "Some of these results are doubtful; see the notes after them.", "values": {"magnetic_order": "ferrimagnetic", "kind_of_order_is_decided_in_this_method": true, "net_moment_μB_per_formula_unit": 0.22, "magnetisation_T": 0.045, "site_moments_μB": {"Cr": -3.35, "Mn": 3.71, "Rh": 0.23, "Zn": -0.04}, "spin_polarisation_at_fermi_level_percent": 52, "list_of_orders": [{"order": "the ground state's order (spins opposed in all of the Cr–Mn pairs at 2.65 Å, none of the Cr–Cr pairs at 4.32 Å and none of the Mn–Mn pairs at 4.32 Å)", "energy_meV_per_magnetic_atom": -543}, {"order": "spins opposed in 3/4 of the Cr–Mn pairs at 2.65 Å, half of the Cr–Cr pairs at 4.32 Å and half of the Mn–Mn pairs at 4.32 Å", "energy_meV_per_magnetic_atom": -363}, {"order": "spins opposed in half of the Cr–Mn pairs at 2.65 Å, 2/3 of the Cr–Cr pairs at 4.32 Å and 2/3 of the Mn–Mn pairs at 4.32 Å", "energy_meV_per_magnetic_atom": -305}, {"order": "parallel spins", "energy_meV_per_magnetic_atom": 0}]}, "structure": {"cell": {"a": 6.053}, "sites": [["Cr", "4a", 0, 0, 0], ["Mn", "4c", 0.25, 0.25, 0.25], ["Rh", "4b", 0.5, 0.5, 0.5], ["Zn", "4d", 0.75, 0.75, 0.75]], "relaxed_in": "r²SCAN", "starting_structure": "a calculated one from the Alexandria database"}, "ground_state": {"method": "r²SCAN", "program": "dft", "energy_above_hull_meV_per_atom": 25}, "notes_on_the_results": {"notes": ["By their coarse meshes of k-points, the list's energies can be several meV off.", "Spins are opposed in all of the Cr–Mn pairs at 2.62 Å.", "This is the lowest state found from seven collinear starts. The list's distances and energies, per Cr or Mn atom, are from rougher runs with fewer k-points, on the structure relaxed from parallel spins. With the two compared states relaxed and with the full k-points, this state lies 554 meV per Cr or Mn atom below parallel spins. The list leaves out further states, from −302 up."]}}